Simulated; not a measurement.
{"formula": "Cr2RhIr", "space_group": "I4/mmm", "property": "relaxed structure and formation energy", "method": {"name": "r²SCAN", "program": "dft", "known_error": "On magnetic metals in our tests, it missed measured formation enthalpies by 0.08 eV per atom and volumes by 2% on average. Its competing phases and elements may have used any of our builds. Put on one zero, their energies agreed within 0.13 meV per atom in nine of ten, but about one magnetic run in fifty ended in another state."}, "notes": ["A learned potential took the relaxation's first steps, and DFT finished it. No distortion of lower symmetry was looked for, except any that an order of spins or orbitals brings, so the crystal may be unstable against one.", "In our tests the cohesive energies of 22 transition metals missed by 0.4 eV per atom on average, and a compound carries its elements' errors in proportion.", "The states at the Fermi level are averaged over about 0.1 eV.", "The formation energy is relative to antiferromagnetic bcc Cr, fcc Rh and fcc Ir.", "r²SCAN puts the magnetic metals Cr, Fe and Co too low in energy beside many of their compounds, so one that has been made can seem unstable, most of all where that element is among its competing phases. In our tests, the formation energies of CoSb, Co₂P, Zr₂Co, HfCo₂, FeGe, FeSi and Cr₃Si lay about 0.1 to 0.2 eV per atom above measured ones, but those of Pt's alloys with Cr or Fe (CrPt₃, FePt, FePt₃ and Fe₃Pt) lay about as far below.", "r²SCAN can give a metal moments that are too large, or that the real one lacks, and can choose the wrong order.", "r²SCAN's large moments on Cr made several metals' volumes over 5% too large in our tests."], "structure": {"cell": {"a": 3.85, "c": 7.34}, "sites": [["Cr", "4d", 0, 0.5, 0.25], ["Rh", "2a", 0, 0, 0], ["Ir", "2b", 0, 0, 0.5]], "relaxed_in": "r²SCAN", "before_relaxation": {"source": "a calculated one from the Alexandria database", "space_group": "I4/mmm", "cell": {"a": 3.765, "c": 7.369}, "sites": [["Cr", "4d", 0, 0.5, 0.25], ["Rh", "2a", 0, 0, 0], ["Ir", "2b", 0, 0, 0.5]]}}, "values": {"formation_energy_eV_per_atom": -0.198, "energy_above_hull_meV_per_atom": 8, "cohesive_energy_eV_per_atom": 5.08, "band_gap_eV": 0.0, "states_at_fermi_level_per_eV_per_atom": 1.13, "unenhanced_sommerfeld_coefficient_mJ_per_K2_per_mol_of_atoms": 2.66, "density_g_per_cm3": 12.18, "volume_Å3_per_atom": 13.6, "magnetic_order": "antiferromagnetic", "kind_of_order_is_decided_in_this_method": true, "net_moment_μB_per_formula_unit": 0.0, "formation_energy_with_spin_orbit_eV_per_atom": -0.197, "band_gap_with_spin_orbit_eV": 0.0, "states_at_fermi_level_with_spin_orbit_per_eV_per_atom": 1.16, "dimensions_of_bonding": 3, "is_polar": false, "nearest_neighbours_Å": {"Cr–Ir": 2.66, "Cr–Rh": 2.66}, "neighbours": {"Cr": "4 Rh at 2.66 Å, 4 Ir at 2.66 Å and 4 Cr at 2.72 Å [cuboctahedron]", "Rh": "8 Cr at 2.66 Å and 4 Ir at 2.72 Å [cuboctahedron]", "Ir": "8 Cr at 2.66 Å and 4 Rh at 2.72 Å [cuboctahedron]"}, "shortest_distances_of_other_pairs_Å": {"Rh–Rh": 3.85, "Ir–Ir": 3.85}, "lowest_mixture_of_other_formulas": [{"formula": "CrIr", "space_group": "Cmmm", "share_of_atoms": 0.5, "formation_energy_eV_per_atom": -0.253, "structure_is_by_analogy": true}, {"formula": "CrRh", "space_group": "Pmma", "share_of_atoms": 0.5, "formation_energy_eV_per_atom": -0.159, "structure_is_by_analogy": true}], "energy_above_that_mixture_meV_per_atom": 8}, "notes_on_the_results": {"notes": ["The values with spin–orbit coupling rest on a further run, with no atom moved and the spins started along c. All the others leave it out. The coupling's change in the states at the Fermi level is only rough, above all near a band's edge, since its tetrahedra aren't corrected for the bands' curvature.", "The hull is built from a list of measured and predicted phases of these elements, in the same method. Most of those were relaxed by a learned potential and then loosely by DFT, which in a few left the potential's cell as it was. Where a further search of such a phase's structure and magnetic order ended lower and lowers the hull, that result counts.", "No other structure of this formula was found to lie lower."]}, "run_times": {"relaxation_and_ground_state": ["The learned potential PET-OMat, first guess at the structure, which DFT may not use (4 atoms): 9 s on 4 vCPUs (AMD EPYC).", "r²SCAN single point, 17 runs: from 8 s (4 atoms, 200 k-points, spin-polarised) to 34 s (8 atoms, 810 k-points, spin-polarised) on 4 vCPUs (Intel Xeon), summing to 6.0 min.", "r²SCAN single point, 2 runs (8 atoms, 500 k-points, spin-polarised, light settings): 13 to 18 s each on 16 vCPUs (Intel Xeon).", "r²SCAN relaxation, 4 runs (4 atoms, 800 k-points): from 9 s (2 steps) to 33 s (spin-polarised, 6 steps) on 4 vCPUs (Intel Xeon), summing to 86 s.", "r²SCAN relaxation, 3 runs (spin-polarised): from 6 s (8 atoms, 384 k-points, 6 steps) to 14 s (4 atoms, 3,888 k-points, 6 steps) on 16 vCPUs, summing to 27 s.", "r²SCAN single point (4 atoms, 800 k-points, spin-polarised, light settings): 24 s on 4 vCPUs (Intel Xeon).", "r²SCAN single point with band energies (8 atoms, 810 k-points, bands at 205 k-points, spin-polarised): 23 s on 16 vCPUs (Intel Xeon).", "r²SCAN single point with density of states (8 atoms, 216 k-points, 1,728-point k-mesh for the density of states, spin-polarised): 14 s on 16 vCPUs (Intel Xeon).", "r²SCAN+SOC single point with density of states (8 atoms, 216 k-points, 1,728-point k-mesh for the density of states): 53 s on 16 vCPUs (Intel Xeon).", "Together these used 71 vCPU-minutes."]}}